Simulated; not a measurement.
{"formula": "Ta3N5", "space_group": "Cmcm", "property": "the band gap in LAK, TASK, mTASK or HLE17, semilocal stand-ins for a hybrid", "method": {"name": "a meta-GGA made for gaps, starting from the crystal as relaxed in r²SCAN", "program": "VASP 6.6.1", "settings": {"functional": "LAK"}, "run_in": "LAK", "in_general": "Each meta-GGA is self-consistent on the ground state's structure and magnetic order, without spin–orbit coupling. In our tests against measured gaps, mean errors for s–p semiconductors and wide-gap insulators were: TASK +0.1 and −0.5 eV, mTASK +0.4 and +0.5, LAK −0.2 and −2.4, HLE17 −0.3 and −1.7, and r²SCAN −0.6 and −2.5. All were low for oxides with empty d shells, and TASK averaged −0.7 in oxides and fluorides. VASP gives the levels, and our own scripts find the band edges. Any check in GPAW calls Libxc through a wrapper of our own for LAK and HLE17, and makes some of its PAW files afresh."}, "structure": {"cell": {"a": 3.873, "b": 10.261, "c": 10.296}, "sites": [["Ta", "4c", 0, 0.1968, 0.25], ["Ta", "8f", 0, 0.1333, 0.56], ["N", "4c", 0, 0.763, 0.25], ["N", "8f", 0, 0.047, 0.1188], ["N", "8f", 0, 0.3079, 0.0741]], "relaxed_in": "r²SCAN", "starting_structure": "a measured one from the Crystallography Open Database"}, "values": {"band_gap_in_LAK_in_eV": 1.87, "excess_of_the_least_direct_gap_over_the_band_gap_in_LAK_in_eV": 0.23}, "notes_on_the_results": {"notes": ["Band gap in LAK, by VASP, on the structure that r²SCAN gave: 1.87 eV, indirect, from a point near k = (0.29, 0, 0) to the zone-boundary point k = (0, 1, 0). The least direct gap is 2.09 eV, at a point near k = (0, 0.5, 0). Here k is in the reciprocal axes of the conventional cell.", "Band gap in r²SCAN itself, by our DFT code in the ground state: 1.60 eV, indirect, from a point near k = (0.29, 0, 0) to the zone-boundary point k = (0, 1, 0)."]}, "run_times": {"this_calculation": ["VASP, LAK ground state and band-edge search (16 atoms, 48 k-points): 3.3 min on 16 vCPUs (Intel Xeon)."]}}